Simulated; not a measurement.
{"formula": "Y2Sc3S4", "space_group": "P-3m1", "property": "plasma frequency and Fermi velocity", "method": {"name": "r²SCAN", "program": "The DFT code and BoltzTraP2 26.3.1", "known_error": "In our tests on 28 metals, its plasma frequencies missed the measured ones by 13% in the median and were mostly too high, most of all in the magnets Fe and FeSn, at 1.7 and 2.6 times the measured."}, "notes": ["BoltzTraP2 interpolated the bands from 965 irreducible k-points. The sums over the Fermi surface are at 300 K, without spin–orbit coupling. The plasma frequency is Drude's, unscreened. All electrons are taken to have one mean free path λ, which isn't calculated. Correlations that make electrons heavier are left out."], "structure": {"cell": {"a": 3.736, "c": 15.184}, "sites": [["Y", "2d", "1/3", "2/3", 0.2099], ["Sc", "1a", 0, 0, 0], ["Sc", "2d", "1/3", "2/3", 0.5853], ["S", "2c", 0, 0, 0.3193], ["S", "2d", "1/3", "2/3", 0.9023]], "relaxed_in": "r²SCAN", "starting_structure": "a calculated one from the Alexandria database"}, "values": {"plasma_frequency_eV": 2.91, "rms_fermi_velocity_1e5_m_per_s": 3.2, "resistivity_times_mean_free_path_1e-16_ohm_m2": 20.2, "lowest_plasma_frequency_eV": 2.62, "highest_plasma_frequency_eV": 3.42, "resistivity_times_mean_free_path_along_best_axis_1e-16_ohm_m2": 15.3, "resistivity_times_mean_free_path_along_worst_axis_1e-16_ohm_m2": 24.0}, "ground_state": {"method": "r²SCAN", "program": "dft", "energy_above_hull_meV_per_atom": 33, "magnetic_order": "none"}, "notes_on_the_results": {"notes": ["The plasma frequency is 2.62 eV in the ab plane and 3.42 along c, with a root mean square of 2.91. On their own k-mesh, these sums have 0.64 states per eV and atom at the Fermi level.", "The resistivity times λ is 24.0 × 10⁻¹⁶ Ω m² in the ab plane and 15.3 along c, with a harmonic mean of 20.2."]}, "run_times": {"this_property": ["r²SCAN single point with band energies (9 atoms, 324 k-points, bands at 49 k-points): 19 s on 4 vCPUs (AMD EPYC).", "r²SCAN single point with band energies, 6 runs (9 atoms, 324 k-points): from 10 s (bands at 148 k-points) to 20 s (bands at 965 k-points) on 16 vCPUs (AMD EPYC), summing to 77 s.", "BoltzTraP2, band interpolation and Boltzmann transport, 4 runs (9 atoms, 6 bands): from 4 s (49 irreducible k-points) to 8 s (965 irreducible k-points) on 4 vCPUs (AMD EPYC), summing to 20 s.", "Together these used 23 vCPU-minutes."]}}